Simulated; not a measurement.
{"formula": "Fe3RhN", "space_group": "Pm-3m", "property": "Bader charges", "method": {"name": "r²SCAN, with Bader's analysis of the density", "program": "our DFT code", "known_error": "In our tests on over 100 crystals, our DFT code's and VASP's mean charges of an element differed by 0.01 e in the median, and by about 0.3 e at most, in perchlorates, where our DFT code's match a calculation with all the electrons."}, "notes": ["A Bader charge is not an oxidation state: in a salt it's usually smaller, and in an alloy it also counts how the atoms share the space.", "Our own script averages the atoms' charges, and gives any maximum of the density on a bond between two like atoms of a non-metal or metalloid to those atoms.", "Electrons between the atoms, as in an electride, count as an atom's unless the density has a maximum there.", "The remaining notes are on the crystal's structure and ground state.", "r²SCAN can give a metal moments that are too large, or that the real one lacks, and can choose the wrong order."], "caution": "The crystal's structure or ground state is in some doubt; see the notes after the results.", "values": {"mean_charges_e": {"Fe": 0.78, "Rh": -0.78, "N": -1.54}, "mean_basin_volumes_Å3": {"Fe": 10.0, "Rh": 18.0, "N": 8.5}}, "structure": {"cell": {"a": 3.837}, "sites": [["Fe", "3c", 0, 0.5, 0.5], ["Rh", "1a", 0, 0, 0], ["N", "1b", 0.5, 0.5, 0.5]], "relaxed_in": "r²SCAN", "starting_structure": "a calculated one from the Materials Project"}, "ground_state": {"method": "r²SCAN", "program": "our DFT code", "energy_above_hull_meV_per_atom": 42, "magnetic_order": "ferromagnetic"}, "notes_on_the_results": {"notes": ["The remaining notes are on the crystal's structure and ground state.", "The ground state leaves out spin–orbit coupling, which is strong on Rh, and can change or remove the moments, and with them the order and any gap."]}, "run_times": {"this_property": ["Our DFT code, r²SCAN single point with Bader charges (5 atoms, 1,458 k-points, spin-polarised): 14 s on 4 vCPUs (AMD EPYC)."]}}